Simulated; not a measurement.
{"formula": "Y2ReB6", "space_group": "Pbam", "property": "orbital make-up of the electronic states", "method": {"name": "r²SCAN, with Löwdin's projections of the states", "program": "our DFT code", "known_error": "In our tests on 61 crystals, our DFT code and VASP agreed within 0.05 eV on a centre and 1 point on a share nine times in ten, but another choice of orbitals often changes a share by 10 to 60% of itself, and typically moves a centre by 0.1 eV, or by 0.3 for an early metal's d and 0.7 for a metal's p."}, "notes": ["Our DFT code projects the states on free atoms' orbitals, made orthogonal by Löwdin's method, and our own script averages over energy, so counts and shares are approximate.", "A shell's centre is the mean energy of the middle 80% of its filled states, over all its element's atoms, and its marks are the means around their 10% and 90% points. Its count includes its share of the bonds, so a formally empty shell has one too.", "Energies are from the Fermi level, and states are counted down to −12 eV, or −17 for Y 4d and B 2p. A shell may have gaps between its marks, so its centre is a mean and needn't be a level. Weight in a distant band can pull a mark far out, and the centre too.", "Densities of states are of both spins, and are converged to about 5%, except beside narrow peaks and in dips. Those at the Fermi level are averaged over about 0.1 eV, so beside a steep edge they take in its tail.", "The rest of the states lies in shells that aren't named, such as most elements' outer s, or in no orbital, as between the atoms. Most metals' empty p shells aren't projected on, so their neighbours' counts and shares take in part of that weight.", "The d shell of Y is wide enough to take in part of the neighbours' states, so its weight in the filled states and at the Fermi level can be too high.", "These states are calculated without spin–orbit coupling, which would split Re 5d."], "values": {"filled_shells": {"Y 4d": {"electrons_per_atom": 2.0, "centre_eV": -3.35, "lower_mark_eV": -8.8, "upper_mark_eV": -0.7}, "Re 5d": {"electrons_per_atom": 5.7, "centre_eV": -2.46, "lower_mark_eV": -6.6, "upper_mark_eV": -0.4}, "B 2p": {"electrons_per_atom": 2.5, "centre_eV": -3.8, "lower_mark_eV": -8.4, "upper_mark_eV": -1.2}}, "states_at_the_fermi_level_per_eV_per_atom": 0.19, "mean_states_per_eV_per_atom_in_ranges_from_the_fermi_level": {"−1.5 to 0 eV": 0.39, "−0.3 to 0 eV": 0.32, "0 to 0.3 eV": 0.13, "0 to 1.5 eV": 0.11}, "shares_at_the_fermi_level_percent": {"Re 5d": 47, "B 2p": 30, "Y 4d": 18, "the rest": 4}, "states_at_the_fermi_level_per_eV_per_atom_of_its_element": {"Y 4d": 0.16, "Re 5d": 0.8, "B 2p": 0.084}}, "structure": {"cell": {"a": 9.178, "b": 11.556, "c": 3.68}, "sites": [["Y", "4g", 0.0575, 0.1305, 0], ["Y", "4g", 0.1763, 0.4141, 0], ["Re", "4g", 0.1382, 0.6792, 0], ["B", "4h", 0.0174, 0.2883, 0.5], ["B", "4h", 0.0533, 0.5675, 0.5], ["B", "4h", 0.1001, 0.9719, 0.5], ["B", "4h", 0.1306, 0.8139, 0.5], ["B", "4h", 0.2089, 0.2347, 0.5], ["B", "4h", 0.2516, 0.082, 0.5]], "relaxed_in": "r²SCAN", "starting_structure": "a measured one from the Crystallography Open Database"}, "ground_state": {"method": "r²SCAN", "program": "our DFT code", "energy_above_hull_meV_per_atom": 0, "magnetic_order": "none"}, "notes_on_the_results": {"notes": ["Within 1.5 eV of the Fermi level the density of states, per eV and atom and averaged over about 0.1 eV, is highest (0.54) at the lower end of that range. Within 1.5 eV of the Fermi level it is lowest (0.077) at +0.95 eV."]}, "run_times": {"this_property": ["Our DFT code, r²SCAN single point with density of states (36 atoms, 120 k-points, 756-point k-mesh for the density of states): 80 s on 16 vCPUs (AMD EPYC)."]}}